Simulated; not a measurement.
{"formula": "Sc3Rh2Pt", "space_group": "P4/mmm", "property": "relaxed structure and formation energy", "method": {"name": "r²SCAN", "program": "dft", "known_error": "On alloys and other crystals with few anions or none in our tests, it missed measured formation enthalpies by 0.05 eV per atom and volumes by 1.5% on average. Its competing phases and elements may have used any of our builds. Put on one zero, their energies agreed within 0.13 meV per atom in nine of ten, but about one magnetic run in fifty ended in another state."}, "notes": ["A learned potential took the relaxation's first steps, and DFT finished it. No distortion of lower symmetry was looked for, except any that an order of spins or orbitals brings, so the crystal may be unstable against one.", "The values with spin–orbit coupling rest on a further run, with no atom moved. All the others leave it out.", "The hull is built from a list of measured and predicted phases of these elements, in the same method. Most of those were relaxed by a learned potential and then loosely by DFT, which in a few left the potential's cell as it was.", "In our tests the cohesive energies of 22 transition metals missed by 0.4 eV per atom on average, and a compound carries its elements' errors in proportion.", "The states at the Fermi level are averaged over about 0.1 eV.", "A label such as Sc1 counts that element's sites, in the structure's order.", "The formation energy is relative to hcp Sc (ferromagnetic in r²SCAN, unlike the real metal; the moments lower that metal by about 40 meV per Sc atom), fcc Rh and fcc Pt.", "Our list of phases has no other structure of this formula, so none was compared."], "values": {"formation_energy_eV_per_atom": -1.144, "energy_above_hull_meV_per_atom": 13, "cohesive_energy_eV_per_atom": 5.92, "band_gap_eV": 0.0, "states_at_fermi_level_per_eV_per_atom": 0.5, "unenhanced_sommerfeld_coefficient_mJ_per_K2_per_mol_of_atoms": 1.17, "density_g_per_cm3": 8.75, "volume_Å3_per_atom": 16.94, "magnetic_order": "none", "formation_energy_with_spin_orbit_eV_per_atom": -1.134, "band_gap_with_spin_orbit_eV": 0.0, "states_at_fermi_level_with_spin_orbit_per_eV_per_atom": 0.49, "dimensions_of_bonding": 3, "is_polar": false, "nearest_neighbours_Å": {"Sc–Rh": 2.79, "Sc–Pt": 2.82}, "neighbours": {"Sc1": "8 Rh at 2.80 Å and 6 Sc (2 at 3.20 and 4 at 3.24 Å)", "Sc2": "4 Rh at 2.79 Å, 4 Pt at 2.82 Å and 6 Sc (1 at 3.20, 4 at 3.24 and 1 at 3.30 Å)", "Rh": "8 Sc (4 at 2.79 and 4 at 2.80 Å), 5 Rh (1 at 3.22 and 4 at 3.24 Å) and 1 Pt at 3.24 Å", "Pt": "8 Sc at 2.82 Å, 4 Pt at 3.24 Å and 2 Rh at 3.24 Å"}, "lowest_mixture_of_other_formulas": [{"formula": "ScRh", "space_group": "Pm-3m", "share_of_atoms": 0.667, "formation_energy_eV_per_atom": -1.075, "structure_is_from": "the Materials Project"}, {"formula": "ScPt", "space_group": "Cmcm", "share_of_atoms": 0.333, "formation_energy_eV_per_atom": -1.32, "structure_is_from": "OQMD"}], "energy_above_that_mixture_meV_per_atom": 13}, "structure": {"cell": {"a": 3.236, "c": 9.704}, "sites": [["Sc", "1a", 0, 0, 0], ["Sc", "2g", 0, 0, 0.3298], ["Rh", "2h", 0.5, 0.5, 0.1661], ["Pt", "1d", 0.5, 0.5, 0.5]], "relaxed_in": "r²SCAN", "before_relaxation": {"source": "a calculated one from the Open Quantum Materials Database", "space_group": "P4/mmm", "cell": {"a": 3.282, "c": 9.493}, "sites": [["Sc", "1a", 0, 0, 0], ["Sc", "2g", 0, 0, 0.3308], ["Rh", "2h", 0.5, 0.5, 0.1663], ["Pt", "1d", 0.5, 0.5, 0.5]]}}, "notes_on_the_results": {"notes": ["The ScPt in the mixture lies 15 meV per atom below a measured form, which is in space group Pm-3m (COD 1523662).", "The relaxed crystal is itself among the listed phases, one from OQMD.", "No lower state came from starting with parallel or opposed spins."]}, "run_times": {"relaxation_and_ground_state": ["The learned potential PET-MAD, first guess at the structure, which DFT may not use (6 atoms): 15 s on 4 vCPUs (AMD EPYC).", "r²SCAN single point, 13 runs: from 7 s (6 atoms, 324 k-points, light settings) to 40 s (12 atoms, 192 k-points, spin-polarised, light settings) on 4 vCPUs (AMD EPYC), summing to 3.1 min.", "r²SCAN relaxation (6 atoms, 384 k-points, 5 steps): 15 s on 4 vCPUs (AMD EPYC).", "r²SCAN relaxation (6 atoms, 864 k-points, 5 steps): 8 s on 16 vCPUs (AMD EPYC).", "r²SCAN single point with band energies (6 atoms, 432 k-points, bands at 205 k-points): 17 s on 4 vCPUs (AMD EPYC).", "r²SCAN single point with density of states (6 atoms, 243 k-points, 1,944-point k-mesh for the density of states): 11 s on 4 vCPUs (AMD EPYC).", "r²SCAN+SOC single point with density of states (6 atoms, 243 k-points, 1,944-point k-mesh for the density of states): 9 s on 16 vCPUs (AMD EPYC).", "Together these used 21 vCPU-minutes."]}}